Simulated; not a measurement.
{"formula": "CuMnP2Se6", "space_group": "C2", "property": "relaxed structure and formation energy", "method": {"name": "r²SCAN+rVV10", "program": "dft", "known_error": "On layered crystals in our tests, it missed measured formation enthalpies by 0.08 eV per atom and volumes by 1.9% on average. Its competing phases and elements may have used any of our builds. Put on one zero, their energies agreed within 0.13 meV per atom in nine of ten, but about one magnetic run in fifty ended in another state."}, "notes": ["A learned potential took the relaxation's first steps, and DFT finished it. No distortion of lower symmetry was looked for, except any that an order of spins or orbitals brings, so the crystal may be unstable against one.", "The hull is built from a list of measured and predicted phases of these elements, in the same method. Most of those were relaxed by a learned potential and then loosely by DFT, which in a few left the potential's cell as it was.", "In our tests the cohesive energies of 22 transition metals missed by 0.4 eV per atom on average, and a compound carries its elements' errors in proportion.", "The states at the Fermi level are averaged over about 0.1 eV.", "A label such as Se1 counts that element's sites, in the structure's order.", "Through its 6 Se, Cu shares edges with 3 Mn, and corners with 6 P. Through its 6 Se, Mn shares edges with 3 Cu, and corners with 6 P. Through its 3 Se, P shares corners with 3 Cu and 3 Mn.", "Our list of phases has no other structure of this formula, so none was compared.", "Without a U, r²SCAN+rVV10 can turn an insulating sulfide or selenide with moments into a metal, as r²SCAN did GaV₄S₈ in our tests, though most such metals had no gap in HSE06 either.", "r²SCAN+rVV10 can give a metal moments that are too large, or that the real one lacks, and can choose the wrong order."], "values": {"formation_energy_eV_per_atom": -0.315, "energy_above_hull_meV_per_atom": 3, "cohesive_energy_eV_per_atom": 3.4, "band_gap_eV": 0.0, "states_at_fermi_level_per_eV_per_atom": 0.33, "unenhanced_sommerfeld_coefficient_mJ_per_K2_per_mol_of_atoms": 0.77, "density_g_per_cm3": 4.8, "volume_Å3_per_atom": 22.62, "magnetic_order": "ferromagnetic", "kind_of_order_is_decided_in_this_method": true, "net_moment_μB_per_formula_unit": 4.0, "dimensions_of_bonding": 2, "is_polar": true, "nearest_neighbours_Å": {"P–Se": 2.19, "Cu–Se": 2.56, "Mn–Se": 2.64}, "neighbours": {"Cu": "6 Se (2 at 2.56, 2 at 2.62 and 2 at 2.71 Å) [CuSe₆ octahedron, angles 84 to 97°]", "Mn": "6 Se (2 at 2.64 and 4 at 2.68 Å) [MnSe₆ octahedron, angles 85 to 97°]", "P": "3 Se (2 at 2.19 and 1 at 2.20 Å) and 1 P at 2.22 Å", "Se1": "1 P at 2.19 Å, 1 Cu at 2.62 Å and 1 Mn at 2.68 Å", "Se2": "1 P at 2.20 Å, 1 Cu at 2.56 Å and 1 Mn at 2.68 Å", "Se3": "1 P at 2.19 Å, 1 Mn at 2.64 Å and 1 Cu at 2.71 Å"}, "shortest_distances_of_other_pairs_Å": {"Cu–Mn": 3.55}, "lowest_mixture_of_other_formulas": [{"formula": "MnPSe3", "space_group": "R-3", "share_of_atoms": 0.5, "formation_energy_eV_per_atom": -0.504, "structure_is_from": "the Materials Project"}, {"formula": "Cu2PSe4", "space_group": "I-42m", "share_of_atoms": 0.35, "formation_energy_eV_per_atom": -0.164, "structure_is_from": "OQMD"}, {"formula": "P2Se3", "space_group": "P2_1/c", "share_of_atoms": 0.094, "formation_energy_eV_per_atom": -0.069, "structure_is_by_analogy": true}, {"formula": "P2Se7", "space_group": "P-1", "share_of_atoms": 0.056, "formation_energy_eV_per_atom": -0.041, "structure_is_by_analogy": true}], "energy_above_that_mixture_meV_per_atom": 3}, "structure": {"cell": {"a": 6.208, "b": 10.903, "c": 6.951, "beta": 105.96}, "sites": [["Cu", "2a", 0, 0, 0], ["Mn", "2a", 0, 0.6743, 0], ["P", "4c", 0.0552, 0.3392, 0.1659], ["Se", "4c", 0.2422, 0.8413, 0.2526], ["Se", "4c", 0.256, 0.5079, 0.2425], ["Se", "4c", 0.2524, 0.6702, 0.7497]], "relaxed_in": "r²SCAN+rVV10", "before_relaxation": {"source": "a calculated one, made by putting other elements into a structure from the Materials Project or the Crystallography Open Database and relaxing it with the learned potential PET-OMat", "space_group": "C2", "cell": {"a": 6.295, "b": 10.927, "c": 7.476, "beta": 106.11}, "sites": [["Cu", "2a", 0, 0, 0], ["Mn", "2a", 0, 0.6692, 0], ["P", "4c", 0.0517, 0.3359, 0.1555], ["Se", "4c", 0.2345, 0.8311, 0.231], ["Se", "4c", 0.2417, 0.5088, 0.2287], ["Se", "4c", 0.2471, 0.6669, 0.771]]}}, "notes_on_the_results": {"notes": ["The strongest bonds, judged by their lengths, form layers, and the shortest contact between those is P–Se at 3.89 Å.", "The formation energy is relative to fcc Cu, antiferromagnetic δ-Mn (lower in r²SCAN+rVV10 than its usual form), black P (measured enthalpies usually start from red P or else from white P, which lies higher) and trigonal Se."]}, "run_times": {"relaxation_and_ground_state": ["r²SCAN+rVV10 single point (10 atoms, 45 k-points, spin-polarised): 43 s on 4 vCPUs (Intel Xeon).", "r²SCAN+rVV10 relaxation, 2 runs (10 atoms, 180 k-points, spin-polarised): 4 s (2 steps) and 8 s (10 steps) on one H100 GPU.", "r²SCAN+rVV10 relaxation, 2 runs (10 atoms, spin-polarised): 75 s (8×8×8 k-mesh, 7 steps) and 2.2 min (448 k-points, 6 steps) on 16 vCPUs (AMD EPYC).", "r²SCAN+rVV10 single point, 15 runs (spin-polarised, light settings): from 15 s (10 atoms, 180 k-points) to 46 s (40 atoms, 40 k-points) on 16 vCPUs (AMD EPYC), summing to 6.1 min.", "r²SCAN+rVV10 relaxation, 3 runs (spin-polarised): from 75 s (20 atoms, 90 k-points, 9 steps) to 3.3 min (40 atoms, 128 k-points, 6 steps) on 16 vCPUs (AMD EPYC), summing to 5.9 min.", "r²SCAN+rVV10 single point with band energies (10 atoms, 8×8×8 k-mesh, bands at 272 k-points, spin-polarised): 47 s on 16 vCPUs (AMD EPYC 9R45).", "r²SCAN+rVV10 single point with band energies, 2 runs (10 atoms, 8×8×8 k-mesh, spin-polarised): 3.6 min (bands at 59 k-points) and 8.5 min (bands at 15 k-points) on 4 vCPUs.", "Together these used 5.2 vCPU-hours and 13 s of an H100."]}}